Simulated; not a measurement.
{"formula": "SrCrSn(PO4)3", "space_group": "R-3", "property": "refractive index and optical absorption", "method": {"name": "r²SCAN+U by independent particles, moved to HSE06's gap, without excitons, local fields, phonons or spin–orbit coupling", "program": "dft", "known_error": "We have no test on magnets, and in our tests on 54 other crystals with direct gaps over 1.2 eV, it missed the refractive index measured below the gap by 3% on average."}, "notes": ["In a magnet one shift for all transitions is crude, and those within an ion's own shell, which colour many such crystals, are missing.", "The onsets share the error of HSE06's gap. In our tests on 44 magnetic insulators of 3d metals, HSE06 missed the measured gap, mostly an edge of absorption, by 0.7 eV on average, and was usually too wide.", "Coordinates of k are in the reciprocal axes of the conventional cell.", "The remaining notes are on the crystal's structure and ground state.", "In our tests on oxides, the gap in r²SCAN with a U missed measured ones by 0.5 eV on average, and was about as often too wide as too narrow.", "r²SCAN+U can choose the wrong magnetic order, or give one to a crystal that really has none."], "caution": "Some of these results are doubtful; see the notes after them.", "structure": {"cell": {"a": 8.344, "c": 22.941}, "sites": [["Sr", "3a", 0, 0, 0], ["Sr", "3b", 0, 0, 0.5], ["Cr", "6c", 0, 0, 0.1511], ["Sn", "6c", 0, 0, 0.352], ["P", "18f", 0.004, 0.2916, 0.7522], ["O", "18f", 0.0174, 0.2145, 0.6924], ["O", "18f", 0.0273, 0.8308, 0.5881], ["O", "18f", 0.0703, 0.8489, 0.1986], ["O", "18f", 0.0706, 0.8629, 0.9049]], "relaxed_in": "r²SCAN+U (U = 1 eV on Cr)", "starting_structure": "a calculated one from the Open Quantum Materials Database"}, "values": {"refractive_index_at_long_wavelengths": 1.67, "electronic_permittivity": 2.79, "refractive_index_at_589_nm": 1.69, "refractive_index_at_589_nm_by_polarisation": {"across c": 1.68, "along c": 1.7}, "birefringence_at_long_wavelengths": 0.023, "birefringence_at_589_nm": 0.023, "abbe_number": 59, "onset_of_direct_absorption_at_1_per_μm_eV": 6.18, "onset_above_band_gap_eV": 0.8, "onset_of_direct_absorption_at_10_per_μm_eV": 6.37, "direct_absorption_at_589_nm_per_μm": 0, "efficiency_of_an_ideal_solar_cell_0.5_μm_thick_by_direct_absorption_percent": 0.0}, "ground_state": {"method": "r²SCAN+U", "program": "dft", "energy_above_hull_meV_per_atom": 3, "magnetic_order": "antiferromagnetic"}, "notes_on_the_results": {"notes": ["Every transition is moved up by 1.55 eV, which makes the least direct gap 5.39 eV, as in HSE06. That is also its band gap, to within 0.02 eV.", "The transition across r²SCAN+U's least direct gap, at the zone-boundary point k = (0, 0.5, 1), is forbidden or nearly so: its Kane energy 2|p|²/m is under 0.01 eV. No transition at that point up to 3.0 eV higher has a mean Kane energy of 1 eV.", "Direct absorption that is under 1 per μm, but can still matter in a thick piece, begins at the least direct gap of 5.39 eV.", "Some polarisation reaches 1 per μm at 5.51 eV, but from 5.71 to 6.16 eV none does, and only at 6.19 eV do they all. By axis, it is first reached at 5.51 eV across c and 6.19 eV along c. In between, the strongest absorption falls back to 0.00 per μm, at 5.83 eV.", "Up to 12 eV, the mean ε₂, smoothed, has peaks of 1.2 at 6.6 eV and 1.9 at 7.8 eV.", "A weaker band lies below the main absorption, and the onset at 1 per μm may be either's."]}, "run_times": {"this_property": ["HSE06 single point with band energies (36 atoms, 16 k-points, bands at 2 k-points, spin-polarised): 1.9 min on 16 vCPUs (AMD EPYC).", "r²SCAN+U single point with independent-particle optics, 2 runs (36 atoms, 98 k-points, spin-polarised): 72 s (1 k-point for the optics, 80 empty bands) and 25 min (122 empty bands) on 16 vCPUs (AMD EPYC).", "Together these used 7.6 vCPU-hours."]}}